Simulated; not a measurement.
{"material": "amorphous SiO₂/largely crystalline HfO₂ with an oxide layer of 75% Pb and 25% Ce", "family": "dipole layers between amorphous silica and largely crystalline hafnia", "design": {"dopant": "Pb", "codopant": "Ce", "share": 25}, "added_cations_1e14_per_cm2": {"Ce": 1.81, "Pb": 5.44}, "method": "Learned potentials made this structure. NEP89 quenched the two films, and PET-MAD relaxed them, and then, with every mass set to 25 u, melted the middle of the stack at 5000 K, held it at 3200 K for 4.5 ps, cooled it to 1400 K in 9 ps and then to 100 K, and relaxed it. r²SCAN at 500 eV (PAW, Γ point, dipole correction) then relaxed it for up to 12 steps, towards 0.12 eV/Å. Atoms tagged 0 stayed where the potentials put them, and those tagged 2 moved as one body. The undoped stacks' and crystalline oxides' values were calculated beforehand in the DFT code, with the same PAW files. A threshold shift is the vacuum step of a blank, which is the same stack with a layer of HfO₂, less this stack's.", "check_against_measurements": "This method missed its check: for six elements, differences between mean shifts were 0.32 V off, where 0.25 was allowed and predicting no change gives 0.44. That supports a large change's direction, and not its size. The other quantities are unchecked. No measured shift was compared for Ce. No measured shift was compared for Pb.", "limits": "There is no silicon channel, gate metal or fixed charge, and the layer was put at the interface by hand. The potentials have no explicit long-range electrostatics. PET-MAD's energies favour large dipoles more than r²SCAN's do, so it probably exaggerates differences between layers. The slab's free faces can set its gap. The melt's height is fixed by an assumed volume for each oxide, which the added thickness mostly repeats.", "note": "This is one small glass. Its step scatters from glass to glass by 0.6 to 1.2 V, depending on the layer, so only the mean of many is a prediction. A state's shares are as the DFT code divides it among the atoms, and another division would give other shares.", "zero_of_the_shifts": "The blank only adds HfO₂ to HfO₂, which should shift nothing, yet its vacuum step lies 0.26 ± 0.05 V from that of the stack with no layer, for an unknown cause. So the zero of these shifts is unsure by about that much, and those from the blank were mostly more negative than the measured ones.", "threshold_shift_of_all_cells_V": {"mean": -0.707, "standard_error": 0.065, "cells": 122, "mean_from_the_stack_with_no_layer": -0.448}, "r2SCAN": {"vacuum_step_hafnia_less_silica_eV": -0.943, "slab_gap_eV": 1.49, "highest_filled_state_shares": {"O": 0.72, "Si": 0.0, "Hf": 0.04, "Pb": 0.23, "Ce": 0.0}, "lowest_empty_state_shares": {"O": 0.03, "Si": 0.0, "Hf": 0.0, "Pb": 0.0, "Ce": 0.97}, "threshold_shift_V": -0.963, "largest_force_left_eV_per_angstrom": 0.504, "dopants": {"Ce": {"effective_coordination_number": 5.07, "oxygen_bond_angstrom": 2.217, "share_of_its_oxygens_on_Si": 0.67, "share_of_its_oxygens_on_Hf": 0.5}, "Pb": {"effective_coordination_number": 3.49, "oxygen_bond_angstrom": 2.346, "share_of_its_oxygens_on_Si": 0.59, "share_of_its_oxygens_on_Hf": 0.59}}, "Si_O_Si_bridges": 38, "oxygens_on_one_Si": 20, "O_O_bonds": 0}, "structure_from_the_learned_potentials": {"cell_angstrom": [10.5, 10.5, 30.0], "elements": "O O O O O Si O Si O O O O Si O Si O Si O Si O O O O Si O Si Si Si O Si O O O Si O Si Si O Si Si O O Si O O Si O Si O O O O O O O Si Si O O O O Si O O O O O O Si O O Si O Hf O O O O Hf Hf O O Hf O O Hf O O Hf O Hf O O O O O Hf O Hf O O O O O O O Hf O O O Hf Hf Hf O O Hf O Hf Hf O O O Hf Hf Hf O O O O O O Hf Hf Hf O O Hf O O O O O O Hf O O Pb O Pb Pb O O O Pb O O Ce O Pb Ce O Pb", "tags": "000101110101011001100000000101101110000000101101110011000101111110111101122221211211221121212222121122221221211221121212221111222112111211111212111111111111111111", "positions_angstrom": [[1.98, 3.914, 8.105], [7.871, 2.614, 8.223], [5.545, 5.747, 6.727], [5.178, 8.002, 10.548], [4.013, 0.08, 6.147], [2.606, 8.557, 17.558], [2.598, 7.105, 10.572], [2.054, 5.627, 11.067], [9.98, 6.447, 5.345], [0.293, 1.503, 15.255], [4.756, 4.007, 8.494], [7.985, 10.322, 12.442], [0.583, 4.335, 8.834], [5.923, 0.421, 10.962], [3.645, 8.184, 11.144], [0.914, 9.46, 9.084], [7.845, 2.907, 6.608], [1.84, 9.564, 18.642], [2.08, 10.484, 9.692], [8.814, 4.104, 6.087], [8.344, 1.584, 5.772], [6.611, 7.559, 8.404], [1.002, 4.284, 5.691], [5.262, 9.753, 6.763], [1.362, 9.98, 6.571], [8.335, 0.04, 6.295], [10.143, 5.045, 6.186], [9.424, 1.218, 15.976], [5.351, 8.254, 6.139], [7.283, 5.276, 14.375], [10.357, 7.592, 19.04], [2.798, 0.661, 8.398], [9.97, 2.921, 12.694], [7.483, 0.079, 10.898], [5.762, 0.489, 13.858], [9.176, 7.733, 5.984], [5.084, 4.227, 6.925], [10.095, 8.07, 7.28], [2.203, 3.553, 6.517], [0.196, 9.522, 7.636], [6.27, 3.27, 6.357], [4.989, 9.603, 8.35], [7.312, 0.828, 13.583], [9.394, 0.018, 7.55], [8.577, 1.115, 10.257], [4.614, 4.11, 10.124], [2.123, 1.965, 6.212], [5.292, 7.04, 15.455], [7.425, 9.274, 9.92], [5.722, 5.117, 10.682], [6.756, 10.362, 6.634], [8.835, 9.25, 5.366], [1.811, 5.651, 12.629], [3.605, 8.432, 12.724], [10.26, 2.956, 9.007], [2.582, 0.539, 6.799], [6.294, 7.138, 6.857], [3.244, 9.593, 10.417], [7.734, 7.048, 6.176], [3.843, 6.419, 15.097], [8.317, 3.64, 10.711], [8.502, 3.371, 12.369], [7.97, 4.87, 12.918], [6.325, 4.1, 14.96], [1.866, 1.067, 10.854], [10.331, 5.324, 7.788], [4.679, 2.686, 10.89], [0.721, 5.19, 10.195], [8.783, 2.552, 9.548], [7.393, 2.308, 12.902], [3.7, 4.014, 6.109], [5.98, 8.739, 9.348], [5.305, 2.506, 20.863], [1.796, 7.387, 23.127], [5.293, 0.704, 24.655], [0.045, 1.018, 22.828], [5.292, 3.511, 24.593], [1.733, 4.827, 20.661], [8.796, 2.137, 23.122], [4.256, 10.356, 15.225], [4.079, 0.245, 19.698], [1.793, 0.705, 24.65], [3.576, 3.89, 20.482], [6.904, 0.262, 18.254], [5.297, 8.764, 24.601], [5.297, 7.388, 23.132], [5.634, 6.322, 16.931], [8.365, 5.432, 15.575], [3.546, 10.053, 24.226], [1.858, 7.57, 20.774], [0.047, 10.055, 24.224], [4.598, 0.941, 16.769], [3.545, 1.019, 22.835], [8.796, 5.952, 24.652], [5.291, 5.951, 24.655], [7.05, 8.796, 22.65], [5.252, 1.608, 18.518], [0.045, 6.271, 22.833], [2.006, 1.101, 19.485], [5.056, 7.749, 20.83], [1.794, 5.951, 24.648], [3.545, 6.272, 22.832], [1.792, 3.512, 24.588], [7.045, 6.272, 22.84], [5.296, 3.442, 17.505], [3.539, 3.541, 22.638], [0.043, 4.8, 24.217], [9.245, 10.244, 19.95], [0.045, 8.792, 22.647], [8.786, 4.93, 20.914], [10.498, 3.629, 20.506], [3.542, 4.801, 24.219], [5.294, 2.137, 23.126], [8.783, 2.376, 20.889], [1.898, 7.116, 17.379], [7.047, 10.054, 24.231], [3.472, 5.421, 18.854], [1.794, 2.136, 23.119], [5.35, 6.544, 19.087], [1.799, 8.762, 24.596], [8.794, 3.513, 24.591], [0.04, 3.542, 22.634], [1.482, 6.234, 19.162], [8.777, 1.317, 18.774], [0.102, 8.96, 20.525], [0.23, 2.084, 19.051], [7.044, 3.546, 22.64], [7.046, 1.022, 22.841], [8.797, 8.764, 24.604], [7.154, 2.614, 18.943], [3.305, 2.578, 18.922], [7.044, 4.802, 24.224], [7.007, 3.818, 20.571], [3.414, 9.003, 20.452], [8.898, 7.73, 21.083], [8.8, 0.705, 24.652], [8.76, 6.434, 19.565], [1.832, 2.384, 21.041], [5.297, 5.061, 20.587], [7.15, 5.257, 18.942], [3.14, 4.595, 10.515], [3.554, 8.795, 22.645], [3.933, 8.165, 18.549], [8.797, 7.391, 23.132], [8.785, 2.442, 16.88], [10.34, 5.043, 18.922], [0.47, 0.964, 13.096], [1.716, 10.222, 20.986], [2.052, 7.32, 14.033], [7.53, 6.099, 10.752], [9.45, 0.104, 17.183], [5.411, 8.662, 15.598], [8.229, 0.694, 14.92], [6.921, 9.539, 20.472], [3.105, 0.801, 13.806], [2.82, 9.287, 16.157], [4.087, 1.005, 11.922], [6.411, 6.649, 14.283], [3.53, 4.478, 16.584], [7.252, 4.114, 16.933], [7.153, 7.746, 18.964], [7.592, 9.026, 16.928]]}, "structure_after_r2SCAN": {"cell_angstrom": [10.5, 10.5, 30.0], "elements": "O O O O O Si O Si O O O O Si O Si O Si O Si O O O O Si O Si Si Si O Si O O O Si O Si Si O Si Si O O Si O O Si O Si O O O O O O O Si Si O O O O Si O O O O O O Si O O Si O Hf O O O O Hf Hf O O Hf O O Hf O O Hf O Hf O O O O O Hf O Hf O O O O O O O Hf O O O Hf Hf Hf O O Hf O Hf Hf O O O Hf Hf Hf O O O O O O Hf Hf Hf O O Hf O O O O O O Hf O O Pb O Pb Pb O O O Pb O O Ce O Pb Ce O Pb", "tags": "000101110101011001100000000101101110000000101101110011000101111110111101122221211211221121212222121122221221211221121212221111222112111211111212111111111111111111", "positions_angstrom": [[1.98, 3.914, 8.105], [7.871, 2.614, 8.223], [5.545, 5.747, 6.727], [4.96, 8.038, 10.542], [4.013, 0.08, 6.147], [2.352, 8.384, 17.177], [2.275, 7.402, 10.992], [2.092, 5.747, 11.047], [9.98, 6.447, 5.345], [0.111, 1.316, 15.066], [4.756, 4.007, 8.494], [7.804, 10.303, 12.338], [0.583, 4.335, 8.834], [5.897, 0.779, 10.775], [3.54, 8.375, 11.31], [0.914, 9.46, 9.084], [7.845, 2.907, 6.608], [1.61, 9.432, 18.216], [2.015, 10.563, 9.688], [8.814, 4.104, 6.087], [8.344, 1.584, 5.772], [6.611, 7.559, 8.404], [1.002, 4.284, 5.691], [5.262, 9.753, 6.763], [1.362, 9.98, 6.571], [8.335, 0.04, 6.295], [10.143, 5.045, 6.186], [9.25, 1.062, 15.802], [5.351, 8.254, 6.139], [7.214, 5.238, 14.192], [10.079, 7.432, 18.681], [2.798, 0.661, 8.398], [10.014, 2.856, 12.614], [7.366, 0.158, 10.803], [5.579, 0.546, 13.647], [9.176, 7.733, 5.984], [5.084, 4.227, 6.925], [10.095, 8.07, 7.28], [2.203, 3.553, 6.517], [0.196, 9.522, 7.636], [6.27, 3.27, 6.357], [4.989, 9.603, 8.35], [7.156, 0.815, 13.459], [9.394, 0.018, 7.55], [8.595, 1.063, 10.197], [4.726, 4.445, 10.053], [2.123, 1.965, 6.212], [5.131, 6.891, 15.185], [7.257, 9.276, 9.965], [6.015, 5.309, 10.419], [6.756, 10.362, 6.634], [8.835, 9.25, 5.366], [1.992, 5.333, 12.577], [3.647, 8.645, 12.889], [10.26, 2.956, 9.007], [2.582, 0.539, 6.799], [6.294, 7.138, 6.857], [3.156, 9.768, 10.552], [7.734, 7.048, 6.176], [3.691, 6.275, 14.796], [8.346, 3.604, 10.675], [8.552, 3.334, 12.326], [8.077, 4.867, 12.82], [6.25, 4.007, 14.619], [1.74, 1.249, 10.722], [10.331, 5.324, 7.788], [4.516, 3.19, 11.072], [0.785, 5.208, 10.18], [8.795, 2.516, 9.524], [7.415, 2.305, 12.85], [3.7, 4.014, 6.109], [5.872, 8.669, 9.36], [5.002, 2.361, 20.565], [1.514, 7.233, 22.777], [5.011, 0.55, 24.304], [-0.237, 0.864, 22.478], [5.01, 3.357, 24.242], [1.463, 4.673, 20.306], [8.514, 1.983, 22.772], [4.027, 10.084, 14.764], [3.821, 0.063, 19.342], [1.511, 0.55, 24.299], [3.299, 3.695, 20.131], [6.66, 0.081, 17.884], [5.015, 8.61, 24.25], [5.014, 7.234, 22.781], [5.425, 6.13, 16.632], [8.179, 5.394, 15.483], [3.264, 9.899, 23.876], [1.572, 7.413, 20.406], [-0.235, 9.901, 23.874], [4.315, 0.623, 16.4], [3.263, 0.865, 22.484], [8.514, 5.798, 24.302], [5.009, 5.797, 24.304], [6.767, 8.642, 22.299], [4.958, 1.361, 18.078], [-0.237, 6.117, 22.482], [1.724, 0.939, 19.109], [4.768, 7.588, 20.48], [1.512, 5.797, 24.297], [3.263, 6.117, 22.482], [1.51, 3.358, 24.237], [6.763, 6.118, 22.489], [5.015, 3.189, 17.043], [3.257, 3.387, 22.287], [-0.239, 4.646, 23.866], [8.913, 10.065, 19.693], [-0.237, 8.638, 22.296], [8.51, 4.754, 20.561], [10.236, 3.485, 20.161], [3.259, 4.647, 23.868], [5.012, 1.983, 22.775], [8.495, 2.213, 20.532], [1.614, 6.949, 16.997], [6.764, 9.9, 23.88], [3.196, 5.225, 18.483], [1.512, 1.982, 22.768], [5.076, 6.375, 18.753], [1.516, 8.608, 24.246], [8.512, 3.359, 24.24], [-0.242, 3.388, 22.283], [1.213, 6.077, 18.807], [8.481, 1.164, 18.539], [-0.204, 8.783, 20.185], [-0.048, 1.926, 18.752], [6.761, 3.391, 22.289], [6.763, 0.868, 22.49], [8.515, 8.61, 24.254], [6.824, 2.43, 18.618], [3.041, 2.397, 18.543], [6.761, 4.648, 23.873], [6.701, 3.645, 20.233], [3.127, 8.844, 20.096], [8.628, 7.536, 20.733], [8.518, 0.551, 24.301], [8.488, 6.255, 19.214], [1.59, 2.223, 20.682], [5.002, 4.895, 20.237], [6.864, 5.07, 18.617], [3.369, 5.31, 10.178], [3.272, 8.641, 22.294], [3.647, 7.969, 18.187], [8.514, 7.236, 22.782], [8.602, 2.307, 16.664], [10.078, 4.879, 18.582], [0.422, 0.833, 12.922], [1.42, 10.052, 20.589], [1.827, 7.096, 13.948], [7.919, 6.066, 10.604], [9.273, -0.054, 16.995], [5.259, 8.507, 15.361], [8.001, 0.546, 14.812], [6.59, 9.367, 20.114], [2.909, 0.847, 13.534], [2.58, 9.027, 15.725], [4.012, 1.322, 11.79], [6.285, 6.558, 14.03], [3.248, 4.286, 16.255], [6.999, 3.914, 16.649], [6.874, 7.573, 18.644], [7.444, 8.856, 16.603]]}, "run_times": ["melt and quench of 2 cells with the learned potential PET-MAD, 64 runs (162 atoms): 2,190 to 7,304 s each on 4 vCPUs (AMD EPYC, Intel Xeon).", "r²SCAN relaxation, 128 runs (162 atoms): 320 to 14,587 s each on 16 vCPUs (AMD EPYC, Intel Xeon).", "HSE06 single point, 3 runs (162 atoms): 591 to 923 s each on 16 vCPUs (AMD EPYC)."]}